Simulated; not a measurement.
{"series": "Ni(CH2CHCH2)* → Ni(CH2CCH2)* + H*, on the clean faces of conductors", "what_changes": "the face", "about": "These values are gathered from the members' own records, and the series may have further members that aren't given here. A pair of members is compared in the methods that have both. The methods disagree on it if two put it in opposite orders, each by more than any stated margin, and it's otherwise too close to tell if one is within that margin. Signs are counted likewise. A percentage is null where the mean size is within the margin. Agreement between methods doesn't show that they're right.", "quantities": [{"quantity": "the reaction's energy, in eV", "methods_and_checks": ["Plane-wave PAW DFT. rev-vdW-DF2 made the structures and vibrations, from starts that learned potentials proposed, and r²SCAN+rVV10, optB88-vdW and RPBE are single points on those structures. optB88-vdW is close kin to rev-vdW-DF2, so their agreement shows little, and RPBE has no dispersion, so it binds large fragments too weakly. A star marks what is adsorbed. Each fragment is alone in its cell on a clean face, where a film that grows is crowded and rough. Energies are electronic, with no zero-point energy unless they say so. Against 9 binding energies of H, O and small molecules on Ru, Rh and Ir, derived from measurements, the mean absolute error was 0.33 eV (29% of the mean size) in rev-vdW-DF2, 0.49 (43%) in r²SCAN+rVV10, 0.33 (29%) in optB88-vdW and 0.29 (25%) in RPBE. In rev-vdW-DF2, all of them were too strong. RPBE's error is mostly that of NH₃ and two alkanes, which it binds too weakly or not at all. In rev-vdW-DF2, 7 differences between them of over 0.2 eV (0.61 on average) were 25% off, and 100% had the right sign. So rev-vdW-DF2 missed our pass mark (0.2 eV and 25%, with differences under 50% off and 85% right in sign). Trends between faces are barely tested. No measured case had a halogen, a precursor or a large ligand, or was on Mo or a compound. In all 26 whole reactions that were checked against tabulated enthalpies (of metal halides, carbonyls and RuO₄), all four methods put the way from the gaseous precursor to the film too far uphill, by a mean 1.6 to 1.9 eV a molecule (47% to 57% of the mean size). Their spread doesn't show this error, and how it's shared among the steps is unknown."], "members": [{"member": "NiSi₂(111)", "rev-vdW-DF2": 0.79, "r²SCAN+rVV10": 0.78, "optB88-vdW": 0.77, "RPBE": 0.88}, {"member": "δ-Ni₂Si(100)", "rev-vdW-DF2": 0.65, "r²SCAN+rVV10": 0.66, "optB88-vdW": 0.75, "RPBE": 0.71}], "agreement": {"margin": 0.05, "all methods but RPBE": {"on_each_member's_sign": {"agree": 2, "disagree": 0}, "on_each_pair's_order": {"agree": 0, "disagree": 0, "too_close_to_tell": 1}}, "all methods": {"on_each_member's_sign": {"agree": 2, "disagree": 0}, "on_each_pair's_order": {"agree": 0, "disagree": 0, "too_close_to_tell": 1}}, "r²SCAN+rVV10 against rev-vdW-DF2": {"on_each_member's_sign": {"agree": 2, "disagree": 0}, "on_each_pair's_order": {"agree": 1, "disagree": 0}, "mean_difference": 0.0, "mean_absolute_difference_as_percent_of_the_mean_size": 1.4, "mean_absolute_difference_in_changes_between_members_as_percent_of_their_mean_size": 14.3}, "optB88-vdW against rev-vdW-DF2": {"on_each_member's_sign": {"agree": 2, "disagree": 0}, "on_each_pair's_order": {"agree": 0, "disagree": 0, "too_close_to_tell": 1}, "mean_difference": 0.04, "mean_absolute_difference_as_percent_of_the_mean_size": 8.3, "mean_absolute_difference_in_changes_between_members_as_percent_of_their_mean_size": 85.7}, "RPBE against rev-vdW-DF2": {"on_each_member's_sign": {"agree": 2, "disagree": 0}, "on_each_pair's_order": {"agree": 1, "disagree": 0}, "mean_difference": 0.075, "mean_absolute_difference_as_percent_of_the_mean_size": 10.4, "mean_absolute_difference_in_changes_between_members_as_percent_of_their_mean_size": 21.4}}}, {"quantity": "the barrier, as the rise from the reactants to the highest of them, the top and the products, in eV", "methods_and_checks": ["Plane-wave PAW DFT. rev-vdW-DF2 made the structures and vibrations, from starts that learned potentials proposed, and r²SCAN+rVV10, optB88-vdW and RPBE are single points on those structures. optB88-vdW is close kin to rev-vdW-DF2, so their agreement shows little, and RPBE has no dispersion, so it binds large fragments too weakly. A star marks what is adsorbed. Each fragment is alone in its cell on a clean face, where a film that grows is crowded and rough. Energies are electronic, with no zero-point energy unless they say so. Against 15 barriers of small molecules on Ru, Rh, Ir and NiAl, derived from measurements (three are those of functionals that match molecular beams, one of them RPBE), the mean absolute error was 0.41 eV (46% of the mean size) in rev-vdW-DF2, 0.50 (55%) in r²SCAN+rVV10, 0.35 (39%) in optB88-vdW and 0.16 (18%) in RPBE. On average rev-vdW-DF2 put the 7 from the gas 0.56 eV (77%) too low, the 5 splittings on the surface 0.29 eV (31%) too low and the 3 recombinations 0.28 eV (22%) too high. In rev-vdW-DF2, 29 differences between them of over 0.2 eV (0.87 on average) were 58% off, and 86% had the right sign. So rev-vdW-DF2 missed our pass mark (0.2 eV and 25%, with differences under 50% off and 85% right in sign). RPBE met it. Trends between faces are barely tested. No measured case had a halogen, a precursor or a large ligand, or was on Mo or a silicide. In all 26 whole reactions that were checked against tabulated enthalpies (of metal halides, carbonyls and RuO₄), all four methods put the way from the gaseous precursor to the film too far uphill, by a mean 1.6 to 1.9 eV a molecule (47% to 57% of the mean size). Their spread doesn't show this error, and how it's shared among the steps is unknown."], "members": [{"member": "NiSi₂(111)", "rev-vdW-DF2": 1.73, "r²SCAN+rVV10": 1.83, "optB88-vdW": 1.74, "RPBE": 1.71}, {"member": "δ-Ni₂Si(100)", "rev-vdW-DF2": 1.03, "r²SCAN+rVV10": 1.09, "optB88-vdW": 1.0, "RPBE": 1.07}], "agreement": {"margin": 0.05, "all methods but RPBE": {"on_each_member's_sign": {"agree": 2, "disagree": 0}, "on_each_pair's_order": {"agree": 1, "disagree": 0}}, "all methods": {"on_each_member's_sign": {"agree": 2, "disagree": 0}, "on_each_pair's_order": {"agree": 1, "disagree": 0}}, "r²SCAN+rVV10 against rev-vdW-DF2": {"on_each_member's_sign": {"agree": 2, "disagree": 0}, "on_each_pair's_order": {"agree": 1, "disagree": 0}, "mean_difference": 0.08, "mean_absolute_difference_as_percent_of_the_mean_size": 5.8, "mean_absolute_difference_in_changes_between_members_as_percent_of_their_mean_size": 5.7}, "optB88-vdW against rev-vdW-DF2": {"on_each_member's_sign": {"agree": 2, "disagree": 0}, "on_each_pair's_order": {"agree": 1, "disagree": 0}, "mean_difference": -0.01, "mean_absolute_difference_as_percent_of_the_mean_size": 1.4, "mean_absolute_difference_in_changes_between_members_as_percent_of_their_mean_size": 5.7}, "RPBE against rev-vdW-DF2": {"on_each_member's_sign": {"agree": 2, "disagree": 0}, "on_each_pair's_order": {"agree": 1, "disagree": 0}, "mean_difference": 0.01, "mean_absolute_difference_as_percent_of_the_mean_size": 2.2, "mean_absolute_difference_in_changes_between_members_as_percent_of_their_mean_size": 8.6}}}]}